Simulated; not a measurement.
{"formula": "Ho2HgO4", "space_group": "C2/m", "property": "phonon spectrum", "method": {"name": "harmonic phonons by finite displacements in r²SCAN", "program": "Our DFT code for the forces and phonopy 4.13 for the interpolation, with our own scripts for the force constants and sums", "known_error": "In our tests of r²SCAN on insulators without moments, the highest optical frequency at Γ, without any longitudinal shift, was typically 1.3% from the measured one (91 crystals) and the entropy at 298 K 1.2% (62), with nine in ten within about 6 and 4%, but one soft polar mode was 30% too low."}, "notes": ["The force constants are from frozen waves at 6 distinct wavevectors, on a superlattice that is at least 7 Å across.", "The LO–TO splitting is from Born charges and ε∞ found by perturbation theory in our DFT code with r²SCAN.", "The optical frequencies at Γ are without the shift of the longitudinal modes.", "On a superlattice under 10 Å across the displacements may be off by 5% or more, since it has few of the long waves on which they rest.", "The sums over the modes are given whether or not the crystal survives to each temperature, and leave out anharmonicity and thermal expansion.", "The sums also lack the part of the 4f electrons that are held in the core.", "An instability between the calculated wavevectors could be missed, as could a weak one to a uniform strain.", "The Debye temperature is that of a Debye spectrum with the same mean frequency, and can lie far from the usual one, which rests on the sound waves.", "The dispersion's lines are in the reciprocal axes of the conventional cell, and run from Γ up to the wave that doubles the primitive cell. A point with * is interpolated, which is least sure for the lowest branches, and can make a real mode imaginary. At ζ = 0 the longitudinal modes have their shift for that direction. On a superlattice under 10 Å across, a low mode with * can be off by half or more, as one was in our test of HfVGe.", "Wavevectors q are in the reciprocal axes of the conventional cell.", "Our tests of these vibrations against measurement had no crystal with a partly filled 4f shell in the core.", "The values leave out spin–orbit coupling.", "The remaining notes are on the crystal's structure and ground state.", "Ho is calculated as trivalent, with its 4f electrons held in the core, so their moment and levels are left out. Its PAW file is pslibrary's, regenerated with an added f projector that was set by agreement with VASP.", "The gap in r²SCAN is usually too narrow, but the 4f levels that are left out, above all Pr's and Tb's, can really lie inside a wide gap, and make the real one narrower still.", "The ground state's values with spin–orbit coupling are our DFT code's without it, plus the changes that VASP finds in r²SCAN, since our DFT code can't add it with our PAW files that hold 4f electrons in the core."], "values": {"has_imaginary_modes": false, "highest_frequency_cm-1": 723, "optical_frequencies_at_gamma_cm-1": [56, 72, 73, 78, 96, 97, 108, 109, 112, 112, 142, 150, 164, 179, 181, 213, 246, 261, 280, 292, 294, 309, 319, 321, 339, 356, 358, 410, 427, 453, 453, 466, 504, 513, 586, 602, 653, 663, 681], "highest_longitudinal_frequency_at_gamma_cm-1": 723, "frequencies_at_zone_boundary_cm-1": {"q = (0, 0, 1/2)": [32, 45, 46, 47, 71, 72, 77, 90, 99, 108, 113, 120, 122, 126, 136, 162, 182, 187, 212, 252, 262, 267, 292, 292, 312, 319, 355, 358, 379, 394, 423, 426, 452, 455, 467, 496, 570, 589, 605, 654, 677, 682], "q = (1, 0, 0)": [49, 57, 61, 65, 76, 79, 80, 90, 91, 99, 115, 120, 124, 127, 147, 150, 151, 196, 219, 251, 255, 293, 294, 301, 318, 324, 333, 354, 370, 415, 416, 427, 450, 468, 480, 484, 527, 581, 625, 632, 673, 711], "q = (1, 0, 1/2)": [51, 52, 56, 61, 63, 88, 90, 91, 94, 97, 112, 120, 120, 126, 145, 154, 174, 180, 219, 254, 261, 289, 306, 312, 321, 335, 337, 341, 356, 369, 416, 420, 451, 462, 467, 511, 519, 587, 633, 644, 664, 721], "q = (1/2, 1/2, 0)": [57, 61, 63, 85, 90, 101, 104, 111, 113, 122, 127, 129, 131, 142, 182, 187, 195, 206, 259, 261, 271, 280, 282, 285, 313, 327, 330, 348, 371, 372, 384, 422, 443, 456, 491, 518, 537, 549, 610, 640, 658, 674], "q = (1/2, 1/2, 1/2)": [57, 62, 64, 77, 90, 104, 106, 109, 110, 122, 125, 127, 140, 144, 185, 189, 196, 200, 259, 260, 272, 274, 278, 296, 316, 321, 332, 349, 351, 388, 390, 416, 441, 457, 502, 509, 535, 550, 612, 638, 655, 678]}, "dispersion_cm-1": {"(ζ, 0, 0)": {"ζ = 0": [0, 0, 0, 56, 72, 74, 78, 96, 97, 108, 109, 112, 113, 145, 150, 164, 179, 181, 213, 254, 261, 280, 294, 304, 309, 319, 339, 356, 358, 406, 427, 453, 453, 465, 466, 508, 519, 586, 609, 653, 681, 681], "ζ = 1/2*": [31, 36, 58, 59, 68, 72, 89, 89, 96, 102, 102, 118, 119, 129, 153, 159, 172, 186, 216, 252, 258, 275, 298, 302, 312, 327, 344, 352, 366, 412, 418, 438, 452, 467, 474, 496, 523, 583, 614, 650, 666, 702], "ζ = 1": [49, 57, 61, 65, 76, 79, 80, 90, 91, 99, 115, 120, 124, 127, 147, 150, 151, 196, 219, 251, 255, 293, 294, 301, 318, 324, 333, 354, 370, 415, 416, 427, 450, 468, 480, 484, 527, 581, 625, 632, 673, 711]}, "(0, ζ, 0)": {"ζ = 0": [0, 0, 0, 56, 72, 73, 78, 96, 97, 108, 109, 112, 112, 142, 150, 164, 179, 181, 219, 246, 261, 280, 292, 309, 319, 321, 339, 351, 358, 410, 419, 427, 453, 453, 504, 513, 543, 586, 602, 653, 663, 681], "ζ = 1/2*": [55, 63, 66, 81, 90, 106, 106, 109, 110, 120, 126, 129, 137, 140, 182, 188, 198, 202, 258, 260, 274, 277, 286, 296, 302, 325, 331, 347, 350, 383, 396, 416, 446, 457, 490, 520, 536, 549, 610, 640, 658, 674], "ζ = 1": [49, 57, 61, 65, 76, 79, 80, 90, 91, 99, 115, 120, 124, 127, 147, 150, 151, 196, 219, 251, 255, 293, 294, 301, 318, 324, 333, 354, 370, 415, 416, 427, 450, 468, 480, 484, 527, 581, 625, 632, 673, 711]}, "(0, 0, ζ)": {"ζ = 0": [0, 0, 0, 56, 72, 73, 78, 96, 97, 108, 109, 112, 113, 150, 151, 164, 179, 181, 213, 249, 261, 280, 294, 306, 309, 319, 339, 356, 358, 404, 423, 427, 453, 453, 466, 505, 569, 586, 608, 653, 678, 681], "ζ = 1/4*": [19, 24, 45, 53, 63, 72, 87, 89, 93, 108, 112, 117, 118, 135, 151, 159, 182, 185, 213, 251, 261, 273, 293, 297, 311, 320, 356, 358, 358, 402, 422, 427, 452, 454, 467, 501, 569, 587, 607, 653, 678, 682], "ζ = 1/2": [32, 45, 46, 47, 71, 72, 77, 90, 99, 108, 113, 120, 122, 126, 136, 162, 182, 187, 212, 252, 262, 267, 292, 292, 312, 319, 355, 358, 379, 394, 423, 426, 452, 455, 467, 496, 570, 589, 605, 654, 677, 682]}}, "density_of_states": {"bin_width_cm-1": 40, "percent_of_modes": [1, 10, 15, 10, 7, 2, 7, 9, 8, 4, 5, 5, 4, 3, 2, 3, 5, 2, 0]}, "mean_frequency_cm-1": 290, "mean_frequency_by_element_cm-1": {"Ho": 140, "Hg": 104, "O": 412}, "debye_temperature_of_the_mean_frequency_K": 557, "widest_gap_cm-1": 11, "branch_groups": [{"branches": 18, "range_cm-1": [0, 206], "kinetic_energy_percent": {"Ho": 63, "Hg": 32}}, {"branches": 20, "range_cm-1": [212, 590], "kinetic_energy_percent": {"O": 96}}, {"branches": 4, "range_cm-1": [601, 723], "kinetic_energy_percent": {"O": 96}}], "zero_point_energy_meV_per_atom": 54.0, "vibrational_free_energy_meV_per_atom": {"50 K": 54, "100 K": 51, "200 K": 37, "298 K": 15, "600 K": -91, "1000 K": -288}, "vibrational_entropy_J_per_K_mol_atoms": {"50 K": 2.8, "100 K": 8.1, "200 K": 17.7, "298 K": 25.3, "600 K": 40.9, "1000 K": 53.2}, "isochoric_heat_capacity_J_per_K_mol_atoms": {"50 K": 5.2, "100 K": 10.5, "200 K": 17.3, "298 K": 20.5, "600 K": 23.6, "1000 K": 24.4}, "isochoric_specific_heat_at_298_K_J_per_g_K": 0.242, "mean_on_site_force_constant_N_per_m": {"Ho": 236, "Hg": 258, "O": 179}, "rms_displacement_along_one_axis_at_298_K_Å": {"Ho": 0.066, "Hg": 0.086, "O": 0.081}, "rms_displacement_along_one_axis_at_0_K_Å": {"Ho": 0.03, "Hg": 0.033, "O": 0.055}, "rms_displacement_by_axis_at_298_K_Å": {"Ho": {"a": 0.07, "b": 0.061, "c": 0.07}, "Hg": {"a": 0.072, "b": 0.101, "c": 0.071}, "O": {"a": 0.079, "b": 0.084, "c": 0.08}}}, "structure": {"cell": {"a": 13.477, "b": 3.58, "c": 10.008, "beta": 122.64}, "sites": [["Ho", "4i", 0.1188, 0, 0.4617], ["Ho", "4i", 0.3401, 0, 0.1993], ["Hg", "4i", 0.3869, 0, 0.8387], ["O", "4i", 0.0825, 0, 0.6526], ["O", "4i", 0.2669, 0, 0.3872], ["O", "4i", 0.298, 0, 0.946], ["O", "4i", 0.4653, 0, 0.7181]], "relaxed_in": "r²SCAN", "starting_structure": "a measured one from the Crystallography Open Database"}, "ground_state": {"method": "r²SCAN", "program": "our DFT code", "energy_above_hull_meV_per_atom": 0, "magnetic_order_without_4f_moments": "none"}, "notes_on_the_results": {"notes": ["The zone's boundary is listed only where a wave doubles the cell. The softest mode there has 57% of its kinetic energy on Ho and 33% on Hg, and moves the atoms mostly along b."]}, "run_times": {"this_property": ["Our DFT code, r²SCAN single point, 31 runs (14 atoms, 96 k-points): 18 to 40 s each on 4 vCPUs (AMD EPYC), summing to 16 min.", "Our DFT code, r²SCAN single point, 87 runs (28 atoms, 48 k-points): 11 to 25 s each on 16 vCPUs (AMD EPYC), summing to 30 min.", "Our DFT code, r²SCAN DFPT permittivity and Born charges with their ground state (14 atoms, 80 k-points, 480-point k-mesh for the field's response in a reduced basis): 5.0 min on 16 vCPUs (AMD EPYC).", "phonopy, phonon spectrum and thermal properties from given force constants (14 atoms): 5 s on 4 vCPUs (AMD EPYC).", "phonopy, phonon density of states from given force constants (14 atoms): 3 s on 4 vCPUs (AMD EPYC).", "phonopy, phonon dispersion from given force constants (14 atoms): 1 s on 4 vCPUs (AMD EPYC).", "Together these used 10 vCPU-hours."]}}